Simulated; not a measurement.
{"formula": "BaCa2Zn3", "space_group": "P4/mmm", "property": "plasma frequency and Fermi velocity", "method": {"name": "r²SCAN", "program": "The DFT code and BoltzTraP2 26.3.1", "known_error": "In our tests on 28 metals, its plasma frequencies missed the measured ones by 13% in the median and were mostly too high, most of all in the magnets Fe and FeSn, at 1.7 and 2.6 times the measured."}, "notes": ["BoltzTraP2 interpolated the bands from 315 irreducible k-points. The sums over the Fermi surface are at 300 K, without spin–orbit coupling. The plasma frequency is Drude's, unscreened. All electrons are taken to have one mean free path λ, which isn't calculated. Correlations that make electrons heavier are left out."], "structure": {"cell": {"a": 3.804, "c": 11.253}, "sites": [["Ba", "1a", 0, 0, 0], ["Ca", "2g", 0, 0, 0.3442], ["Zn", "1d", 0.5, 0.5, 0.5], ["Zn", "2h", 0.5, 0.5, 0.2046]], "relaxed_in": "r²SCAN", "starting_structure": "a calculated one from the Alexandria database"}, "values": {"plasma_frequency_eV": 4.67, "rms_fermi_velocity_1e5_m_per_s": 5.72, "resistivity_times_mean_free_path_1e-16_ohm_m2": 14.4, "lowest_plasma_frequency_eV": 3.66, "highest_plasma_frequency_eV": 5.1, "resistivity_times_mean_free_path_along_best_axis_1e-16_ohm_m2": 12.2, "resistivity_times_mean_free_path_along_worst_axis_1e-16_ohm_m2": 22.7}, "ground_state": {"method": "r²SCAN", "program": "dft", "energy_above_hull_meV_per_atom": 53, "magnetic_order": "none"}, "notes_on_the_results": {"notes": ["The plasma frequency is 5.10 eV in the ab plane and 3.66 along c, with a root mean square of 4.67. On their own k-mesh, these sums have 0.69 states per eV and atom at the Fermi level.", "The resistivity times λ is 12.2 × 10⁻¹⁶ Ω m² in the ab plane and 22.7 along c, with a harmonic mean of 14.4."]}, "run_times": {"this_property": ["r²SCAN single point with band energies, 2 runs (6 atoms, 300 k-points): 17 s (bands at 126 k-points) and 18 s (bands at 56 k-points) on 4 vCPUs (AMD EPYC).", "r²SCAN single point with band energies, 3 runs (6 atoms, 300 k-points): from 7 s (bands at 315 k-points) to 11 s (bands at 320 k-points) on 16 vCPUs (AMD EPYC), summing to 27 s.", "BoltzTraP2, band interpolation and Boltzmann transport, 3 runs (6 atoms, 7 bands): from 13 s (56 irreducible k-points) to 17 s (126 irreducible k-points) on 4 vCPUs (AMD EPYC), summing to 45 s.", "Together these used 13 vCPU-minutes."]}}